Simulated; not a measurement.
{"formula": "Sr6P2NS", "space_group": "P2_1/c", "property": "orbital make-up of the electronic states", "method": {"name": "r²SCAN+rVV10, with Löwdin's projections of the states", "program": "our DFT code", "known_error": "In our tests on 61 crystals, our DFT code and VASP agreed within 0.05 eV on a centre and 1 point on a share nine times in ten, but another choice of orbitals often changes a share by 10 to 60% of itself, and typically moves a centre by 0.1 eV, or by 0.3 for an early metal's d and 0.7 for a metal's p."}, "notes": ["Our DFT code projects the states on free atoms' orbitals, made orthogonal by Löwdin's method, and our own script averages over energy, so counts and shares are approximate.", "A shell's centre is the mean energy of the middle 80% of its filled states, over all its element's atoms, and its marks are the means around their 10% and 90% points. Its count includes its share of the bonds, so a formally empty shell has one too.", "What a shell has below the lowest energy that is counted, as in the 2s bands of N, O and F, is left out, so its count can be short.", "Energies are from the Fermi level, and states are counted down to −12 eV. A shell may have gaps between its marks, so its centre is a mean and needn't be a level. Weight in a distant band can pull a mark far out, and the centre too.", "Densities of states are of both spins, and are converged to about 5%, except beside narrow peaks and in dips. Those at the Fermi level are averaged over about 0.1 eV, so beside a steep edge they take in its tail.", "The rest of the states lies in shells that aren't named, such as most elements' outer s, or in no orbital, as between the atoms. Most metals' empty p shells aren't projected on, so their neighbours' counts and shares take in part of that weight.", "The empty d shell of Sr is projected on for the shares, and not for the counts.", "The d shell of Sr is wide enough to take in part of the neighbours' states, so its weight at the Fermi level can be too high."], "caution": "The crystal's structure or ground state is in some doubt; see the notes after the results.", "structure": {"cell": {"a": 7.016, "b": 7.871, "c": 12.436, "beta": 124.57}, "sites": [["Sr", "4e", 0.1017, 0.2069, 0.435], ["Sr", "4e", 0.2368, 0.6738, 0.4361], ["Sr", "4e", 0.3623, 0.0476, 0.2335], ["P", "4e", 0.2076, 0.0944, 0.7486], ["N", "2a", 0, 0, 0], ["S", "2d", 0.5, 0, 0.5]], "relaxed_in": "r²SCAN+rVV10", "starting_structure": "a calculated one from the Alexandria database"}, "values": {"filled_shells": {"P 3p": {"electrons_per_atom": 4.9, "centre_eV": -2.5, "lower_mark_eV": -3.2, "upper_mark_eV": -2.0}, "N 2p": {"electrons_per_atom": 4.9, "centre_eV": -2.23, "lower_mark_eV": -2.9, "upper_mark_eV": -1.9}, "S 3p": {"electrons_per_atom": 5.4, "centre_eV": -4.19, "lower_mark_eV": -4.4, "upper_mark_eV": -2.9}}, "states_at_the_fermi_level_per_eV_per_atom": 0.22, "mean_states_per_eV_per_atom_in_ranges_from_the_fermi_level": {"−1.5 to 0 eV": 0.067, "−0.3 to 0 eV": 0.28, "0 to 0.3 eV": 0.29, "0 to 1.5 eV": 0.62}, "shares_at_the_fermi_level_percent": {"Sr 4d": 69, "P 3p": 6, "S 3p": 2, "N 2p": 2, "the rest": 21}, "states_at_the_fermi_level_per_eV_per_atom_of_its_element": {"Sr 4d": 0.25, "P 3p": 0.07, "N 2p": 0.035, "S 3p": 0.039}}, "ground_state": {"method": "r²SCAN+rVV10", "program": "our DFT code", "energy_above_hull_meV_per_atom": 82, "magnetic_order": "ferromagnetic", "kind_of_order_is_decided_in_this_method": false}, "notes_on_the_results": {"notes": ["Within 1.5 eV of the Fermi level the density of states, per eV and atom and averaged over about 0.1 eV, is highest (0.92) at the upper end of that range. Unaveraged, it is under 0.002, as in a gap or a very light band, from about −1.84 to −0.84 eV.", "The remaining notes are on the crystal's structure and ground state.", "The magnetic order is undecided, since a rougher run with opposed spins, which are slight within the atomic spheres, ended near or below parallel spins and wasn't followed up. DFT often gives a metal weak moments that the real one lacks, so this one's may not be real."]}, "run_times": {"this_property": ["Our DFT code, r²SCAN+rVV10 single point with density of states, 2 runs (20 atoms, 100 k-points, 630-point k-mesh for the density of states, spin-polarised): 6.3 to 7.3 min each on 16 vCPUs (Intel Xeon).", "Of these, the runs added for the analysis of the shells (methods run: r²SCAN+rVV10) used 1.7 vCPU-hours.", "Of these, the runs added for the analysis of the Fermi level (methods run: r²SCAN+rVV10) used 2.0 vCPU-hours.", "A calculation may also rest on runs that weren't added for it."]}}